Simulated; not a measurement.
{"formula": "K3Y3RhO8", "space_group": "R-3m", "property": "orbital make-up of the electronic states", "method": {"name": "r²SCAN, with Löwdin's projections of the states", "program": "our DFT code", "known_error": "In our tests on 61 crystals, our DFT code and VASP agreed within 0.05 eV on a centre and 1 point on a share nine times in ten, but another choice of orbitals often changes a share by 10 to 60% of itself, and typically moves a centre by 0.1 eV, or by 0.3 for an early metal's d and 0.7 for a metal's p."}, "notes": ["Our DFT code projects the states on free atoms' orbitals, made orthogonal by Löwdin's method, and our own script averages over energy, so counts and shares are approximate.", "A shell's centre is the mean energy of the middle 80% of its filled states, over all its element's atoms, and its marks are the means around their 10% and 90% points. Its count includes its share of the bonds, so a formally empty shell has one too.", "What a shell has below the lowest energy that is counted, as in the 2s bands of N, O and F, is left out, so its count can be short.", "Energies are from the valence-band top, and states are counted down to −12 eV, or −17 for K 3p. A shell may have gaps between its marks, so its centre is a mean and needn't be a level. Weight in a distant band can pull a mark far out, and the centre too.", "The shares of the highest filled and the lowest empty state are means over any states that are degenerate with them. Those within 0.3 eV can differ, since a flatter band nearby can outweigh that state.", "The rest of the states lies in shells that aren't named, such as most elements' outer s, or in no orbital, as between the atoms. Most metals' empty p shells aren't projected on, so their neighbours' counts and shares take in part of that weight.", "The d shell of Y is wide enough to take in part of the neighbours' states, so its weight in the filled states can be too high.", "The remaining notes are on the crystal's structure and ground state.", "r²SCAN can choose the wrong magnetic order, or give one to a crystal that really has none."], "caution": "The crystal's structure or ground state is in some doubt; see the notes after the results.", "values": {"filled_shells": {"K 3p": {"electrons_per_atom": 5.9, "centre_eV": -13.15, "lower_mark_eV": -13.5, "upper_mark_eV": -12.9}, "Y 4d": {"electrons_per_atom": 1.2, "centre_eV": -3.13, "lower_mark_eV": -4.5, "upper_mark_eV": -2.0}, "Rh 4d": {"electrons_per_atom": 7.0, "centre_eV": -3.07, "lower_mark_eV": -5.1, "upper_mark_eV": -0.2}, "O 2p": {"electrons_per_atom": 5.0, "centre_eV": -2.61, "lower_mark_eV": -4.4, "upper_mark_eV": -1.3}}, "shares_within_0.3_eV_of_the_valence_band_top_percent": {"Rh 4d": 51, "O 2p": 45, "Y 4d": 2, "the rest": 3}, "shares_within_0.3_eV_of_the_conduction_band_bottom_percent": {"Rh 4d": 63, "O 2p": 33, "Y 4d": 2, "the rest": 3}, "shares_of_the_highest_filled_state_percent": {"O 2p": 49, "Rh 4d": 47, "Y 4d": 1, "the rest": 2}, "shares_of_the_lowest_empty_state_percent": {"Rh 4d": 67, "O 2p": 27, "Y 4d": 3, "the rest": 3}}, "structure": {"cell": {"a": 6.708, "c": 18.616}, "sites": [["K", "9d", 0.5, 0, 0.5], ["Y", "9e", 0.5, 0, 0], ["Rh", "3a", 0, 0, 0], ["O", "6c", 0, 0, 0.2723], ["O", "18h", 0.1525, 0.8475, 0.0582]], "relaxed_in": "r²SCAN", "starting_structure": "a calculated one from the Alexandria database"}, "ground_state": {"method": "r²SCAN", "program": "our DFT code", "energy_above_hull_meV_per_atom": 60, "magnetic_order": "antiferromagnetic", "kind_of_order_is_decided_in_this_method": false}, "notes_on_the_results": {"notes": ["The highest energy at which K 3p holds most of the states is −12.82 eV, and the next band begins 7.45 eV above that.", "The remaining notes are on the crystal's structure and ground state.", "The magnetic order is undecided, since the lowest states are too close to rank with confidence.", "In its magnetic order, a distortion strains the crystal by up to 0.5% and shifts atoms by up to 0.05 Å, which is averaged out in the structure that is given.", "Without a U, the gap in r²SCAN of a compound with moments on an open d shell can be several times too narrow.", "The ground state leaves out spin–orbit coupling, which is strong on Rh, and can change or remove the moments, and with them the order and any gap."]}, "run_times": {"this_property": ["Our DFT code, r²SCAN single point with density of states (30 atoms, 75 k-points, 500-point k-mesh for the density of states, spin-polarised): 2.7 min on 16 vCPUs (Intel Xeon)."]}}